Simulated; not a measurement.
{"formula": "DyRh3B", "space_group": "Pm-3m", "property": "plasma frequency and Fermi velocity", "method": {"name": "r²SCAN", "program": "Our DFT code and BoltzTraP2 26.3.1", "known_error": "In our tests on 28 metals, its plasma frequencies missed the measured ones by 13% in the median and were mostly too high, most of all in the magnets Fe and FeSn, at 1.7 and 2.6 times the measured."}, "notes": ["BoltzTraP2 interpolated the bands from 280 irreducible k-points. The sums over the Fermi surface are at 300 K, without spin–orbit coupling. The plasma frequency is Drude's, unscreened. All electrons are taken to have one mean free path λ, which isn't calculated. Correlations that make electrons heavier are left out.", "These are the figures of the magnetic order that is given, and can change much with that order.", "The remaining notes are on the crystal's structure and ground state.", "Dy is calculated as trivalent, with its 4f electrons held in the core, so their moment and levels are left out. Its PAW file is pslibrary's, regenerated with an added f projector that was set by agreement with VASP."], "caution": "The crystal's structure or ground state is in some doubt; see the notes after the results.", "structure": {"cell": {"a": 4.167}, "sites": [["Dy", "1a", 0, 0, 0], ["Rh", "3c", 0, 0.5, 0.5], ["B", "1b", 0.5, 0.5, 0.5]], "relaxed_in": "r²SCAN", "starting_structure": "a measured one from the Crystallography Open Database"}, "values": {"plasma_frequency_eV": 3.62, "rms_fermi_velocity_1e5_m_per_s": 3.45, "resistivity_times_mean_free_path_1e-16_ohm_m2": 14.8, "spin_polarisation_of_current_percent": -29}, "ground_state": {"method": "r²SCAN", "program": "our DFT code", "energy_above_hull_meV_per_atom": 0, "magnetic_order_without_4f_moments": "ferromagnetic", "kind_of_order_is_decided_in_this_method": false}, "notes_on_the_results": {"notes": ["The mean plasma frequency is 2.16 eV for the majority spin and 2.90 eV for the minority spin, which add in squares. In these sums the two spins have 0.32 and 0.29 states per eV and atom, with root-mean-square velocities of 2.86 and 3.99 × 10⁵ m/s. With one relaxation time, the current's spin polarisation is 29%, in favour of the minority spin.", "The remaining notes are on the crystal's structure and ground state.", "The magnetic order is undecided, since the lowest states are too close to rank with confidence. DFT often gives a metal weak moments, outside its 4f shells, that the real one lacks, so this one's may not be real."]}, "run_times": {"this_property": ["Our DFT code, r²SCAN single point with band energies, 2 runs (5 atoms, 1,372 k-points, spin-polarised): 8 s (bands at 56 k-points) and 10 s (bands at 110 k-points) on 4 vCPUs (AMD EPYC).", "Our DFT code, r²SCAN single point with band energies, 3 runs (5 atoms, 1,372 k-points, spin-polarised): from 8 s (bands at 320 k-points) to 12 s (bands at 280 k-points) on 16 vCPUs (AMD EPYC), summing to 30 s.", "BoltzTraP2, band interpolation and Boltzmann transport, 3 runs (5 atoms, 10 bands): from 12 s (56 irreducible k-points) to 14 s (110 irreducible k-points) on 4 vCPUs (AMD EPYC), summing to 39 s.", "Together these used 12 vCPU-minutes."]}}